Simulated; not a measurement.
{"formula": "GaAlO2", "space_group": "R-3m", "property": "Seebeck coefficient against doping and temperature", "of": {"carriers": "holes"}, "method": {"name": "Boltzmann equation at a constant relaxation time, on HSE06's bands with spin–orbit coupling, as our own script fitted them to its levels and r²SCAN's", "program": "The DFT code and BoltzTraP2 26.3.1", "known_error": "In our tests on five undoped semimetals at 300 K, it had the wrong sign in two, and missed the measured coefficients by 8 to 79 μV/K, while it gave another, Fe₂VAl, a false gap of about 1 eV. In later tests with the DFT code on ScAs and WSi₂, whose bands overlap by over 1 eV, it had the right signs, and missed their small coefficients by up to 7 μV/K. In our tests on 16 doped crystals with gaps under 1 eV in r²SCAN, it missed 66 measured coefficients by 20 μV/K in the median, and nine in ten by under 70."}, "notes": ["BoltzTraP2 interpolated the bands from 519 k-points that symmetry leaves distinct, and misses further points near the edges by about 3 meV.", "The undoped values hang on the gap, and the coefficient above all on the assumption that electrons and holes have the same relaxation time.", "Each mass is that of one parabolic band with as many holes and the same conductivity or Seebeck coefficient. Those are of the holes alone, and count the undoped crystal's own among them.", "While one sign of carrier conducts, the coefficient depends on how the relaxation time changes with energy, and not on its length. The second set of values has scattering in proportion to the density of states, which in doped crystals missed measurements by more, nearly always falling short, and sometimes had the wrong sign.", "Doping only moves the Fermi level in the static crystal's bands, which is crude at 10²¹ per cm³. Phonon drag and polarons are left out, and whether the crystal can be so doped or so heated isn't calculated."], "caution": "Some of these results are doubtful; see the notes after them.", "structure": {"cell": {"a": 2.801, "c": 18.183}, "sites": [["Ga", "3a", 0, 0, 0], ["Al", "3b", 0, 0, 0.5], ["O", "6c", 0, 0, 0.1128]], "relaxed_in": "r²SCAN", "starting_structure": "a calculated one from the Alexandria database"}, "values": {"net_doping_per_cm3": [1e+18, 1e+19, 1e+20, 1e+21], "seebeck_coefficient_microvolt_per_K": {"300 K": [207, 168, 31, null], "600 K": [102, 124, 64, null], "900 K": [59, 72, 83, null]}, "seebeck_coefficient_with_scattering_by_density_of_states_microvolt_per_K": {"300 K": [210, 136, 12, null], "600 K": [159, 144, 34, null], "900 K": [124, 118, 54, null]}, "seebeck_coefficient_by_axis_microvolt_per_K": {"a": {"300 K": [217, 170, 31, null], "600 K": [112, 130, 65, null], "900 K": [67, 79, 84, null]}, "c": {"300 K": [-81, 65, -5, null], "600 K": [-221, -183, -8, null], "900 K": [-250, -245, -109, null]}}, "conductivity_over_relaxation_time_1e18_per_ohm_m_s": {"300 K": [1.7, 5.8, 39, null], "600 K": [8.3, 10, 37, null], "900 K": [17, 18, 35, null]}, "conductivity_over_relaxation_time_by_axis_1e18_per_ohm_m_s": {"a": {"300 K": [2.5, 8.6, 58, null], "600 K": [12, 15, 55, null], "900 K": [25, 26, 53, null]}, "c": {"300 K": [0.17, 0.28, 0.47, null], "600 K": [0.69, 0.58, 0.46, null], "900 K": [1.3, 1.2, 0.58, null]}}, "undoped_seebeck_coefficient_microvolt_per_K": {"300 K": 189, "600 K": 98, "900 K": 57}, "undoped_seebeck_coefficient_with_scattering_by_density_of_states_microvolt_per_K": {"300 K": 220, "600 K": 160, "900 K": 125}, "undoped_seebeck_coefficient_by_axis_microvolt_per_K": {"a": {"300 K": 202, "600 K": 108, "900 K": 65}, "c": {"300 K": -132, "600 K": -225, "900 K": -251}}, "undoped_conductivity_over_relaxation_time_1e18_per_ohm_m_s": {"300 K": 1.5, "600 K": 8.1, "900 K": 17}, "undoped_conductivity_over_relaxation_time_by_axis_1e18_per_ohm_m_s": {"a": {"300 K": 2.1, "600 K": 12, "900 K": 25}, "c": {"300 K": 0.17, "600 K": 0.71, "900 K": 1.3}}, "undoped_carriers_of_each_sign_per_cm3": {"300 K": 2.1e+18, "600 K": 1.4e+19, "900 K": 3.3e+19}, "fermi_level_below_the_valence_band_top_eV": {"300 K": [-0.01, 0.03, 0.21, null], "600 K": [0.01, 0.03, 0.2, null], "900 K": [0.04, 0.05, 0.19, null]}, "conductivity_mass_in_electron_masses": {"300 K": [0.048, 0.05, 0.072, null], "600 K": [0.058, 0.059, 0.077, null], "900 K": [0.07, 0.071, 0.085, null]}, "seebeck_mass_in_electron_masses": {"300 K": [0.36, 0.36, 0.22, null], "600 K": [0.3, 0.3, 0.24, null], "900 K": [0.27, 0.27, 0.25, null]}, "highest_power_factor_over_relaxation_time_1e10_W_per_m_K2_s": {"300 K": 17, "600 K": 24, "900 K": 25}, "doping_at_that_power_factor_per_cm3": {"300 K": 1e+19, "600 K": 4e+19, "900 K": 8e+19}, "seebeck_coefficient_at_that_power_factor_microvolt_per_K": {"300 K": 153, "600 K": 115, "900 K": 89}, "gap_of_these_bands_eV": 0.08}, "ground_state": {"method": "r²SCAN", "program": "dft", "energy_above_hull_meV_per_atom": 97, "magnetic_order": "none"}, "notes_on_the_results": {"notes": ["The bands are r²SCAN's, corrected by a fit to HSE06's own levels at 76 k-points. Near the edges the fit misses a point that is left out of it by about 3 meV, on average.", "The bands have a gap of 0.08 eV, against an overlap of 0.04 eV in r²SCAN with spin–orbit coupling. A narrow gap or an overlap can change much with the method, and these results with it.", "Within 0.3 eV of their top, the valence bands have maxima at a point near k = (0.33, 0.34, 0.51) (6 valleys) and at a point near k = (0.33, 0.34, 0.07) (6 valleys, 0.02 eV lower). Here k is in the reciprocal axes of the conventional cell. Valleys with a barrier of under 15 meV between them count as one.", "If the real crystal has a gap, even HSE06 may leave it too narrow or closed, since the structure was relaxed without one, which can move the bonds that set it.", "The undoped crystal's own electrons and holes change the coefficient by 10 μV/K or more up to 10¹⁸ per cm³ at 300 K, up to 10¹⁹ at 600 K and up to 10²⁰ at 900 K, and the second set's often at heavier doping and lower temperature too. Those values hang on the gap, and on giving electrons and holes the same relaxation time.", "A null Seebeck coefficient at one doping is where the Fermi level would lie over 0.5 eV beyond the gap, which wasn't calculated.", "The values without an axis are for grains of all orientations side by side. It can conduct under 5% as well along c as it does at best, so the coefficient there is of little use, and a few carriers of the other sign can set it.", "The highest power factor is sought among the dopings of 10¹⁷ to 10²¹ per cm³ that give the coefficient the carriers' own sign, and leave the Fermi level within 0.5 eV of the gap. At 900 K its coefficient is under 100 μV/K in size, so the carriers' own conduction of heat would leave a poor thermoelectric.", "The remaining notes are on the crystal's structure and ground state.", "The ground state's bands, in r²SCAN, touch or overlap only slightly, and that functional can close a real gap."]}, "run_times": {"this_property": ["r²SCAN+SOC single point with band energies, 2 runs (4 atoms, 400 k-points): 5 s (bands at 28 k-points) and 7 s (bands at 104 k-points) on 4 vCPUs (AMD EPYC).", "r²SCAN+SOC single point with band energies, 2 runs (4 atoms, 400 k-points): 7 s (bands at 190 k-points) and 7 s (bands at 261 k-points) on 16 vCPUs (AMD EPYC).", "Gaussian-process model of a hybrid's correction to the bands, 3 runs: 1 s each on 4 vCPUs (Intel Xeon), summing to 3 s.", "HSE06+SOC single point with band energies, 2 runs (4 atoms, 200 k-points, light settings): 22 s (bands at 20 k-points) and 23 s (bands at 28 k-points) on 16 vCPUs (AMD EPYC).", "BoltzTraP2, band interpolation and Boltzmann transport (4 atoms, 2 bands, 519 irreducible k-points): 7 s on 4 vCPUs (Intel Xeon).", "BoltzTraP2, band interpolation and search for valleys (4 atoms, 2 bands, 519 irreducible k-points): 7 s on 4 vCPUs (Intel Xeon).", "Together these used 18 vCPU-minutes."]}}